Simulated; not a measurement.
{"material": "TaRu on AlN(0001)", "family": "contacts to nitride semiconductors", "design": {"semiconductor": "AlN", "face": "(0001)", "contact": "TaRu"}, "name": "TaRu on AlN(0001)", "semiconductor": "AlN", "semiconductor_face": "(0001)", "contact": "TaRu", "contact_structure": "relaxed from COD 1523017", "contact_space_group": "P4/mmm", "spin": "none, so any magnetic order is left out", "terminating_element": null, "segregated_element": null, "method": "Periodic cells of alternating semiconductor and contact, each with two interfaces and its own orientation of the contact, which takes the strain. The learned potential PET-MAD chose each cell's endings and arrangement. Our DFT code then relaxed all but the semiconductor's middle in r²SCAN (PAW, 480 eV). A barrier joins r²SCAN's Fermi level to the bulk's HSE06 band edges through the electrostatic potential in that middle, with spin–orbit coupling in the valence edge. It is the named face's, and the interface energy is the mean of that face's and the opposite one's. The interface energy is against the bulk semiconductor and the strained contact, whose strain energy is the learned potential's, at the chemical potentials given, which are in the middle of any range that is left free, and against the pure element for any added atoms. That with no reservoir has each cell at the potentials that favour it least, of those that the two crystals allow. A relaxation has settled once its forces are under 0.12 eV/Å and the next step promises under 0.03 eV, or once they are under 0.35 eV/Å and two steps have gained under 0.03 eV.", "check_against_measurements": {"summary": "This method failed its comparison with measurements on such contacts. Against published electron barriers of 13 contacts on GaN and AlN, it was 1.16 eV off (root mean square), though studies of n-type and p-type layers differ by more than that among themselves. Within one study, the difference between two contacts was 1.00 eV off, which is worse than the 0.42 eV of predicting none. AlGaN₂, BN, most compounds and interface energies are unchecked. That comparison came before the search was made to favour stoichiometric faces, and a rerun of most of its cases was still worse than predicting none. The calculated gaps of GaN and AlN are 3.15 and 5.61 eV, against a measured 3.43 (Liu et al., MRS Proceedings) and 6.02 (Physical Review B 82, 075208, 2010). So these values are this method's, and aren't known to be a real contact's.", "properties": {}}, "notes": ["on this polar face the barrier is rough, as the potential's slope in the semiconductor's middle is followed in a straight line to the face", "every interface is clean and at 0 K; the search lets the outer 3 to 4 Å of each crystal mix, which for a reactive metal can take up most or all of the contact, as that may be only 11 Å thick", "the search is short and can miss the lowest arrangement, and the barriers have no image lowering or band bending", "the k-mesh is shifted to leave out the zone's centre, so states at a band's very edge aren't sampled; a negative barrier means that the Fermi level lies in the band, and its size is rough", "VASP supplied the band edges' small steps from the k-mesh to the true extrema, and the spin–orbit shift", "in choosing the cells, any more or less N than a stoichiometric face has was priced at whichever end of the semiconductor's range of chemical potentials favours it least", "the search could add or remove outer atoms, so the element that meets the contact needn't be the one that usually ends this face"], "caution": "Some of these results are doubtful; see the notes after them.", "electron_barrier_eV": 2.78, "hole_barrier_eV": 2.82, "hse06_band_gap_eV": 5.61, "interface_energy_J_per_m2": 2.03, "interface_energy_with_no_reservoir_J_per_m2": 2.03, "values_are": "means over the cells", "cells_without_a_result": 0, "barrier_standard_error_eV": 0.14, "barrier_standard_error_is": "from the 0.27 eV by which such a contact's cells usually scatter", "chemical_potentials_against_the_elements_eV": {"Al": -1.63, "N": -1.63, "Ta": -0.35, "Ru": -0.35}, "cells": [{"contact_face": "(110)", "contact_strains_percent": [2.2, -1.9], "area_angstrom2": 58.5, "formula": "Al63N63Ru28Ta28", "electron_barrier_eV": 2.88, "hole_barrier_eV": 2.73, "interface_energy_J_per_m2": 1.86, "rough_electron_barrier_at_the_opposite_face_eV": 2.16, "k_mesh": [6, 4, 1], "largest_force_eV_per_angstrom": 0.078, "relaxation_settled": true, "thickest_mixed_layer_angstrom": 0.0, "contact_atoms": 56, "contact_atoms_over_3.6_angstrom_from_the_semiconductors": 40, "structure_from_the_learned_potential": {"lattice_angstrom": [[0.0, 5.38, 0.0], [-10.871, -2.69, 0.0], [-0.997, -2.131, 38.175]], "species": ["Ta", "Ru", "Ru", "Ta", "Ta", "Ta", "Ru", "Ru", "Ru", "Ru", "Ru", "Ru", "Ta", "Ta", "Ta", "Ta", "N", "N", "N", "N", "N", "N", "N", "Al", "Al", "Al", "Al", "Al", "Al", "Al", "N", "N", "N", "N", "N", "N", "N", "Al", "Al", "Al", "Al", "Al", "Al", "Al", "N", "N", "N", "N", "N", "N", "N", "Al", "Al", "Al", "Al", "Al", "Al", "Al", "N", "N", "N", "N", "N", "N", "N", "Al", "Al", "Al", "Al", "Al", "Al", "Al", "N", "N", "N", "N", "N", "N", "N", "Al", "Al", "Al", "Al", "Al", "Al", "Al", "N", "N", "N", "N", "N", "N", "N", "Al", "Al", "Al", "Al", "Al", "Al", "Al", "N", "N", "N", "N", "N", "N", "N", "Al", "Al", "Al", "Al", "Al", "Al", "Al", "N", "N", "N", "N", "N", "N", "N", "Al", "Al", "Al", "Al", "Al", "Al", "Al", "N", "N", "N", "N", "N", "N", "N", "Al", "Al", "Al", "Al", "Al", "Al", "Al", "Ta", "Ru", "Ta", "Ta", "Ru", "Ta", "Ru", "Ru", "Ru", "Ru", "Ta", "Ta", "Ru", "Ta", "Ru", "Ta", "Ru", "Ru", "Ru", "Ru", "Ta", "Ta", "Ta", "Ta", "Ru", "Ru", "Ru", "Ru", "Ta", "Ta", "Ta", "Ta", "Ru", "Ru", "Ru", "Ru", "Ta", "Ta", "Ta", "Ta"], "cartesian_positions_angstrom": [[-5.472, -1.199, -14.549], [-5.19, 1.515, -14.571], [-2.613, 3.578, -14.533], [-8.001, 1.596, -14.492], [-10.813, -0.042, -14.427], [-2.629, 0.901, -14.464], [-8.324, -1.066, -14.489], [-10.843, 2.626, -14.447], [-9.502, 0.826, -12.503], [-1.228, 1.817, -12.488], [-6.967, 2.657, -12.486], [-3.762, -0.008, -12.454], [-4.378, 2.704, -12.246], [-6.374, 0.094, -12.23], [-1.194, 4.527, -12.084], [-9.432, -1.838, -11.997], [-9.335, -0.138, -10.362], [-7.86, 2.721, -10.353], [-1.529, 2.782, -10.328], [-3.015, -0.011, -10.28], [-0.038, 5.343, -10.235], [-4.597, 2.71, -10.21], [-6.246, -0.003, -10.2], [-9.354, 1.683, -9.729], [-6.235, 1.843, -9.751], [-3.038, 1.79, -9.693], [-0.065, 1.786, -9.674], [-4.611, -0.855, -9.697], [-7.778, -0.918, -9.626], [-1.565, 4.477, -9.482], [-9.316, 1.763, -7.829], [-6.223, 1.813, -7.842], [-0.008, 1.786, -7.789], [-3.085, 1.794, -7.798], [-4.648, -0.874, -7.802], [-7.778, -0.906, -7.772], [-1.554, 4.475, -7.675], [-4.66, 2.7, -7.208], [-6.211, 0.015, -7.196], [-7.768, 2.673, -7.178], [-9.326, -0.009, -7.159], [-10.845, 2.686, -7.152], [-3.122, 0.016, -7.132], [-1.553, 2.665, -7.12], [-9.32, -0.002, -5.282], [-6.214, 0.004, -5.303], [-7.766, 2.684, -5.293], [-3.112, 0.004, -5.263], [-4.661, 2.691, -5.307], [0.013, -0.001, -5.276], [-1.553, 2.68, -5.256], [0.004, 1.79, -4.658], [-7.762, -0.898, -4.678], [-9.312, 1.789, -4.663], [-4.666, -0.898, -4.674], [-6.21, 1.793, -4.678], [-1.551, 4.484, -4.668], [-3.116, 1.796, -4.662], [0.0, 1.793, -2.781], [-7.765, -0.897, -2.781], [-9.318, 1.793, -2.781], [-4.659, -0.897, -2.781], [-6.212, 1.793, -2.781], [-1.553, 4.483, -2.781], [-3.106, 1.793, -2.781], [-9.318, 0.0, -2.193], [-6.212, 0.0, -2.193], [-7.765, 2.69, -2.193], [-3.106, 0.0, -2.193], [-4.659, 2.69, -2.193], [0.0, 0.0, -2.193], [-1.553, 2.69, -2.193], [-9.318, 0.0, -0.294], [-6.212, 0.0, -0.294], [-7.765, 2.69, -0.294], [-3.106, 0.0, -0.294], [-4.659, 2.69, -0.294], [0.0, 0.0, -0.294], [-1.553, 2.69, -0.294], [0.0, 1.793, 0.294], [-7.765, -0.897, 0.294], [-9.318, 1.793, 0.294], [-4.659, -0.897, 0.294], [-6.212, 1.793, 0.294], [-1.553, 4.483, 0.294], [-3.106, 1.793, 0.294], [0.0, 1.793, 2.193], [-7.765, -0.897, 2.193], [-9.318, 1.793, 2.193], [-4.659, -0.897, 2.193], [-6.212, 1.793, 2.193], [-1.553, 4.483, 2.193], [-3.106, 1.793, 2.193], [-9.318, 0.0, 2.781], [-6.212, 0.0, 2.781], [-7.765, 2.69, 2.781], [-3.106, 0.0, 2.781], [-4.659, 2.69, 2.781], [0.0, 0.0, 2.781], [-1.553, 2.69, 2.781], [-9.323, 0.005, 4.703], [-6.217, 0.004, 4.676], [-7.771, 2.697, 4.683], [-3.095, -0.005, 4.686], [-4.658, 2.685, 4.689], [0.001, -0.001, 4.694], [-1.548, 2.687, 4.684], [-0.006, 1.789, 5.28], [-7.764, -0.892, 5.268], [-9.316, 1.803, 5.28], [-4.662, -0.89, 5.24], [-6.226, 1.795, 5.252], [-1.544, 4.472, 5.275], [-3.095, 1.789, 5.256], [-4.666, -0.885, 7.131], [-6.236, 1.805, 7.158], [-3.094, 1.78, 7.165], [-7.754, -0.879, 7.182], [-0.017, 1.782, 7.203], [-1.539, 4.456, 7.198], [-9.304, 1.816, 7.206], [-4.664, 2.694, 7.656], [-3.108, -0.025, 7.714], [-9.325, 0.003, 7.731], [-6.196, 0.022, 7.744], [-7.752, 2.728, 7.773], [-10.87, 2.68, 7.793], [-1.564, 2.671, 7.796], [-4.67, 2.678, 9.523], [-9.341, 0.01, 9.606], [-3.122, -0.066, 9.61], [-6.161, 0.053, 9.671], [-10.862, 2.656, 9.733], [-7.731, 2.792, 9.767], [-1.61, 2.636, 9.793], [-3.231, 1.697, 10.189], [-4.641, -0.983, 10.258], [-9.241, 1.772, 10.258], [-6.165, 1.861, 10.272], [-7.762, -0.719, 10.314], [-1.587, 4.483, 10.34], [-10.847, -0.906, 10.371], [-5.235, 0.508, 12.667], [-4.795, 3.187, 12.696], [-7.579, 3.11, 12.674], [-2.195, 2.496, 12.664], [-7.994, 0.507, 12.757], [-10.478, 1.57, 12.77], [-2.271, -0.201, 12.828], [-10.508, -1.195, 12.934], [-6.623, -1.091, 14.896], [-3.463, 1.608, 14.89], [-3.881, 4.328, 14.832], [-6.291, 1.626, 14.863], [-9.138, 2.361, 14.958], [-9.101, -0.334, 14.891], [-0.972, 3.338, 14.956], [-0.996, 0.599, 14.883], [-4.822, 3.189, 17.108], [-2.312, -0.27, 17.116], [-7.962, 0.522, 17.13], [-10.494, -1.258, 17.13], [-5.159, 0.528, 17.128], [-2.324, 2.419, 17.086], [-7.569, -2.217, 17.146], [-10.467, 1.457, 17.099], [-3.461, 1.555, 19.299], [-0.948, 3.247, 19.286], [-6.416, -0.839, 19.288], [-9.294, 2.248, 19.289], [-3.772, 4.277, 19.282], [-0.961, 0.548, 19.289], [-6.368, 1.851, 19.297], [-9.036, -0.471, 19.307], [-2.261, -0.336, 21.457], [-10.506, -1.291, 21.462], [-4.798, 3.234, 21.451], [-7.965, 0.577, 21.449], [-2.308, 2.34, 21.508], [-10.462, 1.398, 21.519], [-5.152, 0.588, 21.45], [-7.622, -2.138, 21.458]]}, "structure_relaxed_in_r2scan": {"lattice_angstrom": [[0.0, 5.38, 0.0], [-10.871, -2.69, 0.0], [-1.004, -2.151, 38.143]], "species": ["Ta", "Ru", "Ru", "Ta", "Ta", "Ta", "Ru", "Ru", "Ru", "Ru", "Ru", "Ru", "Ta", "Ta", "Ta", "Ta", "N", "N", "N", "N", "N", "N", "N", "Al", "Al", "Al", "Al", "Al", "Al", "Al", "N", "N", "N", "N", "N", "N", "N", "Al", "Al", "Al", "Al", "Al", "Al", "Al", "N", "N", "N", "N", "N", "N", "N", "Al", "Al", "Al", "Al", "Al", "Al", "Al", "N", "N", "N", "N", "N", "N", "N", "Al", "Al", "Al", "Al", "Al", "Al", "Al", "N", "N", "N", "N", "N", "N", "N", "Al", "Al", "Al", "Al", "Al", "Al", "Al", "N", "N", "N", "N", "N", "N", "N", "Al", "Al", "Al", "Al", "Al", "Al", "Al", "N", "N", "N", "N", "N", "N", "N", "Al", "Al", "Al", "Al", "Al", "Al", "Al", "N", "N", "N", "N", "N", "N", "N", "Al", "Al", "Al", "Al", "Al", "Al", "Al", "N", "N", "N", "N", "N", "N", "N", "Al", "Al", "Al", "Al", "Al", "Al", "Al", "Ta", "Ru", "Ta", "Ta", "Ru", "Ta", "Ru", "Ru", "Ru", "Ru", "Ta", "Ta", "Ru", "Ta", "Ru", "Ta", "Ru", "Ru", "Ru", "Ru", "Ta", "Ta", "Ta", "Ta", "Ru", "Ru", "Ru", "Ru", "Ta", "Ta", "Ta", "Ta", "Ru", "Ru", "Ru", "Ru", "Ta", "Ta", "Ta", "Ta"], "cartesian_positions_angstrom": [[-5.292, -1.508, -14.546], [-5.562, 1.18, -14.538], [-2.442, 3.719, -14.452], [-8.148, 1.805, -14.436], [-10.838, 0.03, -14.409], [-2.763, 1.063, -14.472], [-8.196, -0.882, -14.459], [-10.793, 2.747, -14.471], [-9.562, 0.948, -12.488], [-1.21, 1.764, -12.483], [-6.982, 2.688, -12.426], [-3.805, 0.007, -12.437], [-4.385, 2.581, -12.24], [-6.366, 0.026, -12.242], [-1.224, 4.563, -12.099], [-9.472, -1.779, -11.976], [-9.338, -0.114, -10.345], [-7.857, 2.728, -10.307], [-1.527, 2.785, -10.298], [-3.017, -0.017, -10.256], [-0.039, 5.364, -10.164], [-4.587, 2.7, -10.206], [-6.252, -0.014, -10.193], [-9.35, 1.702, -9.718], [-6.238, 1.837, -9.776], [-3.025, 1.785, -9.692], [-0.066, 1.808, -9.657], [-4.612, -0.861, -9.709], [-7.785, -0.912, -9.624], [-1.564, 4.477, -9.476], [-9.314, 1.766, -7.795], [-6.219, 1.812, -7.828], [-0.007, 1.801, -7.753], [-3.083, 1.792, -7.773], [-4.651, -0.88, -7.788], [-7.779, -0.902, -7.75], [-1.558, 4.477, -7.649], [-4.66, 2.697, -7.218], [-6.21, 0.017, -7.21], [-7.763, 2.675, -7.19], [-9.322, -0.004, -7.156], [-10.845, 2.692, -7.163], [-3.127, 0.013, -7.141], [-1.556, 2.671, -7.12], [-9.318, 0.001, -5.266], [-6.213, 0.006, -5.297], [-7.765, 2.685, -5.286], [-3.113, 0.005, -5.255], [-4.662, 2.692, -5.299], [0.012, 0.001, -5.268], [-1.554, 2.681, -5.242], [0.005, 1.791, -4.668], [-7.76, -0.898, -4.688], [-9.312, 1.792, -4.673], [-4.668, -0.897, -4.685], [-6.21, 1.793, -4.688], [-1.551, 4.486, -4.679], [-3.118, 1.797, -4.672], [0.0, 1.793, -2.781], [-7.765, -0.897, -2.781], [-9.318, 1.793, -2.781], [-4.659, -0.897, -2.781], [-6.212, 1.793, -2.781], [-1.553, 4.483, -2.781], [-3.106, 1.793, -2.781], [-9.318, 0.0, -2.193], [-6.212, 0.0, -2.193], [-7.765, 2.69, -2.193], [-3.106, 0.0, -2.193], [-4.659, 2.69, -2.193], [0.0, 0.0, -2.193], [-1.553, 2.69, -2.193], [-9.318, 0.0, -0.294], [-6.212, 0.0, -0.294], [-7.765, 2.69, -0.294], [-3.106, 0.0, -0.294], [-4.659, 2.69, -0.294], [0.0, 0.0, -0.294], [-1.553, 2.69, -0.294], [0.0, 1.793, 0.294], [-7.765, -0.897, 0.294], [-9.318, 1.793, 0.294], [-4.659, -0.897, 0.294], [-6.212, 1.793, 0.294], [-1.553, 4.483, 0.294], [-3.106, 1.793, 0.294], [0.0, 1.793, 2.193], [-7.765, -0.897, 2.193], [-9.318, 1.793, 2.193], [-4.659, -0.897, 2.193], [-6.212, 1.793, 2.193], [-1.553, 4.483, 2.193], [-3.106, 1.793, 2.193], [-9.318, 0.0, 2.781], [-6.212, 0.0, 2.781], [-7.765, 2.69, 2.781], [-3.106, 0.0, 2.781], [-4.659, 2.69, 2.781], [0.0, 0.0, 2.781], [-1.553, 2.69, 2.781], [-9.322, 0.002, 4.695], [-6.216, 0.004, 4.666], [-7.772, 2.696, 4.674], [-3.096, -0.006, 4.677], [-4.656, 2.685, 4.677], [0.001, -0.001, 4.686], [-1.549, 2.689, 4.676], [-0.009, 1.788, 5.29], [-7.761, -0.893, 5.273], [-9.317, 1.801, 5.287], [-4.662, -0.891, 5.246], [-6.223, 1.796, 5.258], [-1.544, 4.473, 5.286], [-3.095, 1.789, 5.266], [-4.667, -0.886, 7.124], [-6.233, 1.803, 7.146], [-3.095, 1.783, 7.16], [-7.754, -0.881, 7.171], [-0.017, 1.776, 7.199], [-1.543, 4.454, 7.196], [-9.305, 1.812, 7.196], [-4.666, 2.696, 7.681], [-3.114, -0.021, 7.736], [-9.324, -0.002, 7.747], [-6.195, 0.022, 7.761], [-7.749, 2.724, 7.785], [-10.871, 2.672, 7.813], [-1.564, 2.667, 7.826], [-4.675, 2.685, 9.528], [-9.339, 0.001, 9.607], [-3.139, -0.05, 9.609], [-6.171, 0.055, 9.669], [-10.858, 2.642, 9.737], [-7.73, 2.78, 9.738], [-1.602, 2.638, 9.787], [-3.237, 1.714, 10.215], [-4.653, -0.975, 10.288], [-9.231, 1.765, 10.256], [-6.168, 1.861, 10.285], [-7.763, -0.742, 10.316], [-1.608, 4.493, 10.341], [-10.843, -0.918, 10.392], [-5.216, 0.554, 12.77], [-4.736, 3.196, 12.699], [-7.507, 3.128, 12.737], [-2.198, 2.475, 12.688], [-8.072, 0.512, 12.743], [-10.477, 1.61, 12.757], [-2.213, -0.216, 12.853], [-10.521, -1.185, 12.95], [-6.608, -1.04, 14.894], [-3.435, 1.593, 14.886], [-3.871, 4.303, 14.905], [-6.287, 1.641, 14.922], [-9.159, 2.387, 14.952], [-9.09, -0.304, 14.923], [-0.916, 3.345, 14.99], [-0.991, 0.617, 14.926], [-4.829, 3.13, 17.112], [-2.276, -0.283, 17.14], [-7.984, 0.55, 17.143], [-10.518, -1.204, 17.144], [-5.153, 0.46, 17.124], [-2.336, 2.436, 17.122], [-7.514, -2.212, 17.109], [-10.447, 1.516, 17.13], [-3.442, 1.549, 19.309], [-0.903, 3.31, 19.306], [-6.595, -1.014, 19.295], [-9.179, 2.392, 19.305], [-3.897, 4.3, 19.313], [-0.981, 0.59, 19.309], [-6.275, 1.664, 19.3], [-9.101, -0.33, 19.316], [-2.259, -0.3, 21.467], [-10.526, -1.215, 21.465], [-4.829, 3.119, 21.467], [-7.985, 0.561, 21.469], [-2.32, 2.413, 21.523], [-10.453, 1.502, 21.536], [-5.14, 0.445, 21.481], [-7.586, -2.182, 21.496]]}}, {"contact_face": "(110)", "contact_strains_percent": [2.4, 0.6], "area_angstrom2": 75.2, "formula": "Al81N81Ru35Ta35", "electron_barrier_eV": 2.72, "hole_barrier_eV": 2.88, "interface_energy_J_per_m2": 1.98, "rough_electron_barrier_at_the_opposite_face_eV": 2.56, "k_mesh": [4, 4, 1], "largest_force_eV_per_angstrom": 0.172, "relaxation_settled": true, "thickest_mixed_layer_angstrom": 0.0, "contact_atoms": 70, "contact_atoms_over_3.6_angstrom_from_the_semiconductors": 50, "structure_from_the_learned_potential": {"lattice_angstrom": [[-1.553, 8.069, 0.0], [-9.318, 0.0, 0.0], [0.887, -1.753, 37.594]], "species": ["Ta", "Ru", "Ru", "Ta", "Ta", "Ru", "Ru", "Ru", "Ta", "Ta", "Ru", "Ru", "Ru", "Ru", "Ru", "Ta", "Ta", "Ta", "Ta", "Ta", "N", "N", "N", "N", "N", "N", "N", "N", "N", "Al", "Al", "Al", "Al", "Al", "Al", "Al", "Al", "Al", "N", "N", "N", "N", "N", "N", "N", "N", "N", "Al", "Al", "Al", "Al", "Al", "Al", "Al", "Al", "Al", "N", "N", "N", "N", "N", "N", "N", "N", "N", "Al", "Al", "Al", "Al", "Al", "Al", "Al", "Al", "Al", "N", "N", "N", "N", "N", "N", "N", "N", "N", "Al", "Al", "Al", "Al", "Al", "Al", "Al", "Al", "Al", "N", "N", "N", "N", "N", "N", "N", "N", "N", "Al", "Al", "Al", "Al", "Al", "Al", "Al", "Al", "Al", "N", "N", "N", "N", "N", "N", "N", "N", "N", "Al", "Al", "Al", "Al", "Al", "Al", "Al", "Al", "Al", "N", "N", "N", "N", "N", "N", "N", "N", "N", "Al", "Al", "Al", "Al", "Al", "Al", "Al", "Al", "Al", "N", "N", "N", "N", "N", "N", "N", "N", "N", "Al", "Al", "Al", "Al", "Al", "Al", "Al", "Al", "Al", "N", "N", "N", "N", "N", "N", "N", "N", "N", "Al", "Al", "Al", "Al", "Al", "Al", "Al", "Al", "Al", "Ta", "Ta", "Ru", "Ta", "Ru", "Ru", "Ta", "Ru", "Ta", "Ru", "Ru", "Ta", "Ru", "Ru", "Ta", "Ru", "Ta", "Ta", "Ru", "Ta", "Ta", "Ta", "Ta", "Ta", "Ta", "Ru", "Ru", "Ru", "Ru", "Ru", "Ta", "Ta", "Ta", "Ta", "Ta", "Ru", "Ru", "Ru", "Ru", "Ru", "Ta", "Ta", "Ta", "Ta", "Ta", "Ru", "Ru", "Ru", "Ru", "Ru"], "cartesian_positions_angstrom": [[-6.195, 7.94, -14.24], [-8.948, 6.837, -14.513], [-0.806, 3.843, -14.491], [-7.519, 4.599, -14.575], [-3.462, 3.165, -14.361], [-6.011, 2.43, -14.406], [-1.893, 0.897, -14.323], [-4.935, 5.279, -14.438], [-8.6, 1.408, -14.27], [-2.212, 6.299, -14.487], [-6.985, 5.979, -12.511], [-3.905, 1.793, -12.376], [-8.12, 3.054, -12.409], [-2.737, 4.857, -12.417], [-10.705, 7.841, -12.377], [-4.328, 7.269, -12.418], [-6.597, 0.265, -12.255], [-1.389, 2.518, -12.14], [-9.514, 5.445, -12.166], [-5.553, 3.83, -12.124], [-6.181, 5.306, -10.395], [-4.69, 2.747, -10.35], [-4.656, 8.022, -10.415], [-3.101, 5.374, -10.246], [-7.75, 2.709, -10.224], [-6.225, 0.064, -10.243], [-0.006, 0.014, -10.19], [-1.52, 2.637, -10.141], [-9.335, 5.399, -10.152], [-3.126, 1.756, -9.708], [-6.221, 7.142, -9.785], [-7.76, 4.476, -9.684], [-3.069, 7.161, -9.676], [-1.583, 4.474, -9.64], [-9.249, 1.769, -9.611], [-6.218, 1.844, -9.632], [-9.344, 7.211, -9.63], [-4.597, 4.527, -9.606], [-3.13, 1.776, -7.821], [-6.211, 7.158, -7.866], [-7.754, 4.49, -7.788], [-4.661, 4.482, -7.762], [-3.115, 7.172, -7.785], [-6.202, 1.803, -7.767], [-1.562, 4.476, -7.757], [-9.312, 7.179, -7.755], [-9.303, 1.792, -7.738], [-4.672, 8.055, -7.19], [-1.56, 2.676, -7.177], [-9.315, 5.377, -7.171], [-6.199, -0.004, -7.182], [-6.22, 5.388, -7.17], [-7.76, 2.702, -7.15], [-4.655, 2.685, -7.152], [-0.003, -0.003, -7.154], [-3.101, 5.387, -7.149], [-7.757, 8.068, -5.291], [-7.76, 2.693, -5.269], [-9.316, 5.375, -5.281], [-4.666, 8.067, -5.297], [-4.655, 2.69, -5.275], [-6.212, 5.385, -5.286], [-0.002, -0.005, -5.271], [-1.561, 2.682, -5.285], [-3.108, 5.38, -5.27], [-9.316, 7.17, -4.677], [-9.319, 1.792, -4.675], [-1.553, 4.478, -4.675], [-6.212, 7.174, -4.67], [-6.21, 1.79, -4.672], [-7.765, 4.485, -4.67], [-3.11, 7.174, -4.672], [-3.106, 1.788, -4.671], [-4.661, 4.485, -4.671], [-9.318, 7.173, -2.781], [-9.318, 1.793, -2.781], [-1.553, 4.483, -2.781], [-6.212, 7.173, -2.781], [-6.212, 1.793, -2.781], [-7.765, 4.483, -2.781], [-3.106, 7.173, -2.781], [-3.106, 1.793, -2.781], [-4.659, 4.483, -2.781], [-7.765, 8.069, -2.193], [-7.765, 2.69, -2.193], [-9.318, 5.38, -2.193], [-4.659, 8.069, -2.193], [-4.659, 2.69, -2.193], [-6.212, 5.38, -2.193], [0.0, 0.0, -2.193], [-1.553, 2.69, -2.193], [-3.106, 5.38, -2.193], [-7.765, 8.069, -0.294], [-7.765, 2.69, -0.294], [-9.318, 5.38, -0.294], [-4.659, 8.069, -0.294], [-4.659, 2.69, -0.294], [-6.212, 5.38, -0.294], [0.0, 0.0, -0.294], [-1.553, 2.69, -0.294], [-3.106, 5.38, -0.294], [-9.318, 7.173, 0.294], [-9.318, 1.793, 0.294], [-1.553, 4.483, 0.294], [-6.212, 7.173, 0.294], [-6.212, 1.793, 0.294], [-7.765, 4.483, 0.294], [-3.106, 7.173, 0.294], [-3.106, 1.793, 0.294], [-4.659, 4.483, 0.294], [-9.318, 7.173, 2.193], [-9.318, 1.793, 2.193], [-1.553, 4.483, 2.193], [-6.212, 7.173, 2.193], [-6.212, 1.793, 2.193], [-7.765, 4.483, 2.193], [-3.106, 7.173, 2.193], [-3.106, 1.793, 2.193], [-4.659, 4.483, 2.193], [-7.765, 8.069, 2.781], [-7.765, 2.69, 2.781], [-9.318, 5.38, 2.781], [-4.659, 8.069, 2.781], [-4.659, 2.69, 2.781], [-6.212, 5.38, 2.781], [0.0, 0.0, 2.781], [-1.553, 2.69, 2.781], [-3.106, 5.38, 2.781], [-7.768, 8.074, 4.684], [-7.761, 2.683, 4.69], [-9.32, 5.388, 4.69], [-4.651, 8.069, 4.696], [-4.663, 2.688, 4.689], [-6.202, 5.377, 4.694], [-0.004, -0.001, 4.686], [-1.551, 2.693, 4.69], [-3.112, 5.379, 4.686], [-9.321, 7.186, 5.266], [-9.317, 1.789, 5.261], [-1.562, 4.491, 5.255], [-6.217, 7.179, 5.246], [-6.21, 1.789, 5.279], [-7.765, 4.481, 5.243], [-3.097, 7.164, 5.273], [-3.109, 1.799, 5.256], [-4.649, 4.473, 5.275], [-7.761, 4.489, 7.14], [-6.218, 7.189, 7.146], [-1.574, 4.503, 7.163], [-3.11, 1.805, 7.165], [-9.316, 1.79, 7.176], [-9.33, 7.197, 7.184], [-3.088, 7.153, 7.208], [-6.212, 1.782, 7.214], [-4.64, 4.457, 7.215], [-6.204, 5.395, 7.677], [-3.101, 0.005, 7.683], [-9.323, 5.388, 7.686], [-1.551, 2.71, 7.697], [-7.77, 2.707, 7.731], [-7.769, 8.049, 7.78], [-0.003, 0.016, 7.785], [-4.659, 2.656, 7.791], [-3.108, 5.369, 7.809], [-6.174, 5.435, 9.557], [-3.072, 0.026, 9.562], [-9.318, 5.388, 9.564], [-1.538, 2.738, 9.584], [-7.77, 2.758, 9.646], [-7.781, 7.999, 9.735], [-0.023, 0.051, 9.789], [-4.674, 2.589, 9.791], [-3.139, 5.354, 9.857], [-7.708, 4.602, 10.167], [-6.114, 7.194, 10.26], [-2.99, 1.767, 10.248], [-9.329, 1.901, 10.286], [-4.785, 4.413, 10.285], [-3.171, 7.221, 10.325], [-6.328, 1.729, 10.349], [-9.375, 7.101, 10.332], [-1.473, 4.478, 10.331], [-4.516, 2.275, 12.53], [-3.328, 5.357, 12.454], [-4.716, 7.796, 12.605], [-8.572, 3.597, 12.636], [-1.833, 2.687, 12.637], [-6.018, 4.6, 12.663], [-7.661, 7.231, 12.716], [-10.064, 5.775, 12.677], [-0.202, 0.273, 12.711], [-7.051, 1.575, 12.832], [-3.891, 3.785, 14.682], [-5.48, 6.289, 14.566], [-2.808, 6.67, 14.684], [-5.009, 0.836, 14.772], [-2.423, 1.278, 14.751], [-8.065, 5.154, 14.796], [-6.466, 3.083, 14.847], [-1.3, 4.417, 14.733], [-9.088, 2.298, 14.866], [-9.385, 7.734, 14.752], [-7.467, 7.038, 16.636], [-0.476, 0.42, 16.645], [-4.538, 2.224, 17.028], [-8.502, 3.718, 17.137], [-3.315, 5.353, 16.864], [-5.896, 4.759, 16.868], [-10.068, 5.909, 16.893], [-4.769, 7.597, 16.824], [-7.127, 1.388, 16.89], [-1.861, 3.061, 16.921], [-9.382, 7.729, 18.8], [-2.586, 1.27, 18.76], [-6.548, 2.952, 19.022], [-1.26, 4.549, 19.213], [-5.318, 6.215, 19.032], [-7.882, 5.571, 18.978], [-2.698, 6.947, 18.962], [-5.235, 0.309, 18.95], [-9.304, 1.866, 18.927], [-3.842, 3.995, 19.003], [-0.526, 0.496, 21.048], [-4.641, 2.138, 20.837], [-8.56, 3.652, 20.885], [-3.325, 5.423, 21.325], [-7.273, 6.918, 21.281], [-9.934, 6.329, 21.075], [-4.676, 7.871, 21.081], [-7.256, 1.058, 21.029], [-2.009, 2.736, 20.998], [-5.886, 4.667, 21.056]]}, "structure_relaxed_in_r2scan": {"lattice_angstrom": [[-1.553, 8.069, 0.0], [-9.318, 0.0, 0.0], [0.962, -1.875, 37.755]], "species": ["Ta", "Ru", "Ru", "Ta", "Ta", "Ru", "Ru", "Ru", "Ta", "Ta", "Ru", "Ru", "Ru", "Ru", "Ru", "Ta", "Ta", "Ta", "Ta", "Ta", "N", "N", "N", "N", "N", "N", "N", "N", "N", "Al", "Al", "Al", "Al", "Al", "Al", "Al", "Al", "Al", "N", "N", "N", "N", "N", "N", "N", "N", "N", "Al", "Al", "Al", "Al", "Al", "Al", "Al", "Al", "Al", "N", "N", "N", "N", "N", "N", "N", "N", "N", "Al", "Al", "Al", "Al", "Al", "Al", "Al", "Al", "Al", "N", "N", "N", "N", "N", "N", "N", "N", "N", "Al", "Al", "Al", "Al", "Al", "Al", "Al", "Al", "Al", "N", "N", "N", "N", "N", "N", "N", "N", "N", "Al", "Al", "Al", "Al", "Al", "Al", "Al", "Al", "Al", "N", "N", "N", "N", "N", "N", "N", "N", "N", "Al", "Al", "Al", "Al", "Al", "Al", "Al", "Al", "Al", "N", "N", "N", "N", "N", "N", "N", "N", "N", "Al", "Al", "Al", "Al", "Al", "Al", "Al", "Al", "Al", "N", "N", "N", "N", "N", "N", "N", "N", "N", "Al", "Al", "Al", "Al", "Al", "Al", "Al", "Al", "Al", "N", "N", "N", "N", "N", "N", "N", "N", "N", "Al", "Al", "Al", "Al", "Al", "Al", "Al", "Al", "Al", "Ta", "Ta", "Ru", "Ta", "Ru", "Ru", "Ta", "Ru", "Ta", "Ru", "Ru", "Ta", "Ru", "Ru", "Ta", "Ru", "Ta", "Ta", "Ru", "Ta", "Ta", "Ta", "Ta", "Ta", "Ta", "Ru", "Ru", "Ru", "Ru", "Ru", "Ta", "Ta", "Ta", "Ta", "Ta", "Ru", "Ru", "Ru", "Ru", "Ru", "Ta", "Ta", "Ta", "Ta", "Ta", "Ru", "Ru", "Ru", "Ru", "Ru"], "cartesian_positions_angstrom": [[-6.247, 8.043, -14.322], [-8.869, 7.113, -14.503], [-0.795, 4.01, -14.495], [-7.322, 4.641, -14.651], [-3.594, 3.403, -14.597], [-6.196, 2.131, -14.395], [-2.025, 0.85, -14.435], [-4.72, 5.867, -14.412], [-8.755, 1.533, -14.316], [-2.13, 6.464, -14.383], [-6.945, 6.142, -12.532], [-3.902, 1.877, -12.551], [-8.161, 3.123, -12.398], [-2.773, 4.957, -12.383], [-10.734, 7.943, -12.319], [-4.327, 7.53, -12.196], [-6.655, 0.362, -12.178], [-1.501, 2.647, -12.208], [-9.423, 5.479, -12.192], [-5.505, 3.954, -12.244], [-6.181, 5.326, -10.385], [-4.705, 2.749, -10.391], [-4.63, 7.967, -10.226], [-3.083, 5.366, -10.18], [-7.776, 2.718, -10.209], [-6.23, 0.087, -10.197], [-0.019, 0.009, -10.117], [-1.532, 2.658, -10.184], [-9.318, 5.421, -10.164], [-3.143, 1.766, -9.773], [-6.24, 7.128, -9.732], [-7.751, 4.485, -9.692], [-3.045, 7.127, -9.581], [-1.557, 4.476, -9.655], [-9.281, 1.784, -9.637], [-6.222, 1.888, -9.632], [-9.346, 7.219, -9.618], [-4.607, 4.514, -9.632], [-3.129, 1.787, -7.83], [-6.224, 7.153, -7.81], [-7.753, 4.497, -7.773], [-4.663, 4.479, -7.754], [-3.107, 7.164, -7.705], [-6.206, 1.813, -7.748], [-1.55, 4.476, -7.747], [-9.311, 7.178, -7.727], [-9.312, 1.797, -7.73], [-4.676, 8.068, -7.198], [-1.565, 2.678, -7.19], [-9.313, 5.377, -7.17], [-6.204, 0.004, -7.179], [-6.216, 5.382, -7.165], [-7.768, 2.707, -7.164], [-4.651, 2.686, -7.164], [0.004, 0.007, -7.15], [-3.098, 5.37, -7.151], [-7.759, 8.07, -5.276], [-7.761, 2.694, -5.266], [-9.314, 5.377, -5.267], [-4.666, 8.072, -5.288], [-4.655, 2.691, -5.27], [-6.21, 5.385, -5.27], [0.0, 0.002, -5.256], [-1.563, 2.682, -5.279], [-3.108, 5.374, -5.259], [-9.316, 7.173, -4.682], [-9.32, 1.796, -4.683], [-1.551, 4.477, -4.683], [-6.21, 7.178, -4.678], [-6.21, 1.793, -4.681], [-7.764, 4.485, -4.677], [-3.109, 7.174, -4.686], [-3.108, 1.789, -4.678], [-4.66, 4.483, -4.676], [-9.318, 7.173, -2.781], [-9.318, 1.793, -2.781], [-1.553, 4.483, -2.781], [-6.212, 7.173, -2.781], [-6.212, 1.793, -2.781], [-7.765, 4.483, -2.781], [-3.106, 7.173, -2.781], [-3.106, 1.793, -2.781], [-4.659, 4.483, -2.781], [-7.765, 8.069, -2.193], [-7.765, 2.69, -2.193], [-9.318, 5.38, -2.193], [-4.659, 8.069, -2.193], [-4.659, 2.69, -2.193], [-6.212, 5.38, -2.193], [0.0, 0.0, -2.193], [-1.553, 2.69, -2.193], [-3.106, 5.38, -2.193], [-7.765, 8.069, -0.294], [-7.765, 2.69, -0.294], [-9.318, 5.38, -0.294], [-4.659, 8.069, -0.294], [-4.659, 2.69, -0.294], [-6.212, 5.38, -0.294], [0.0, 0.0, -0.294], [-1.553, 2.69, -0.294], [-3.106, 5.38, -0.294], [-9.318, 7.173, 0.294], [-9.318, 1.793, 0.294], [-1.553, 4.483, 0.294], [-6.212, 7.173, 0.294], [-6.212, 1.793, 0.294], [-7.765, 4.483, 0.294], [-3.106, 7.173, 0.294], [-3.106, 1.793, 0.294], [-4.659, 4.483, 0.294], [-9.318, 7.173, 2.193], [-9.318, 1.793, 2.193], [-1.553, 4.483, 2.193], [-6.212, 7.173, 2.193], [-6.212, 1.793, 2.193], [-7.765, 4.483, 2.193], [-3.106, 7.173, 2.193], [-3.106, 1.793, 2.193], [-4.659, 4.483, 2.193], [-7.765, 8.069, 2.781], [-7.765, 2.69, 2.781], [-9.318, 5.38, 2.781], [-4.659, 8.069, 2.781], [-4.659, 2.69, 2.781], [-6.212, 5.38, 2.781], [0.0, 0.0, 2.781], [-1.553, 2.69, 2.781], [-3.106, 5.38, 2.781], [-7.769, 8.075, 4.675], [-7.764, 2.686, 4.682], [-9.321, 5.385, 4.681], [-4.65, 8.069, 4.685], [-4.664, 2.687, 4.682], [-6.204, 5.378, 4.684], [-0.004, 0.0, 4.676], [-1.551, 2.693, 4.682], [-3.113, 5.379, 4.677], [-9.322, 7.183, 5.272], [-9.317, 1.789, 5.272], [-1.562, 4.489, 5.268], [-6.216, 7.18, 5.254], [-6.213, 1.791, 5.288], [-7.765, 4.483, 5.256], [-3.096, 7.164, 5.281], [-3.108, 1.799, 5.267], [-4.651, 4.474, 5.284], [-7.766, 4.491, 7.145], [-6.215, 7.187, 7.139], [-1.569, 4.495, 7.162], [-3.109, 1.801, 7.161], [-9.317, 1.792, 7.172], [-9.329, 7.194, 7.169], [-3.088, 7.151, 7.191], [-6.218, 1.785, 7.203], [-4.646, 4.46, 7.2], [-6.205, 5.397, 7.708], [-3.097, -0.001, 7.712], [-9.328, 5.393, 7.72], [-1.551, 2.704, 7.736], [-7.774, 2.708, 7.76], [-7.769, 8.049, 7.793], [-0.001, 0.01, 7.802], [-4.662, 2.659, 7.805], [-3.107, 5.366, 7.827], [-6.176, 5.442, 9.573], [-3.063, 0.019, 9.568], [-9.32, 5.4, 9.58], [-1.531, 2.725, 9.608], [-7.776, 2.756, 9.666], [-7.776, 8.017, 9.708], [-0.008, 0.033, 9.752], [-4.673, 2.611, 9.754], [-3.129, 5.348, 9.798], [-7.715, 4.61, 10.176], [-6.119, 7.213, 10.286], [-3.009, 1.767, 10.25], [-9.326, 1.862, 10.305], [-4.758, 4.431, 10.285], [-3.147, 7.198, 10.334], [-6.302, 1.742, 10.349], [-9.351, 7.128, 10.358], [-1.482, 4.487, 10.352], [-4.471, 2.212, 12.604], [-3.324, 5.346, 12.57], [-4.652, 7.736, 12.643], [-8.505, 3.578, 12.666], [-1.815, 2.709, 12.657], [-5.93, 4.544, 12.706], [-7.578, 7.118, 12.911], [-10.032, 5.697, 12.686], [-0.126, 0.26, 12.842], [-7.009, 1.51, 12.829], [-3.851, 3.704, 14.756], [-5.413, 6.257, 14.75], [-2.729, 6.629, 14.717], [-4.953, 0.803, 14.791], [-2.337, 1.24, 14.723], [-7.996, 5.096, 14.821], [-6.441, 2.998, 14.86], [-1.253, 4.36, 14.805], [-9.044, 2.22, 14.86], [-9.311, 7.696, 14.872], [-7.334, 7.009, 16.71], [-0.379, 0.411, 16.771], [-4.467, 2.16, 17.121], [-8.466, 3.633, 17.146], [-3.328, 5.344, 16.892], [-5.878, 4.521, 16.939], [-10.028, 5.862, 16.907], [-4.565, 7.952, 16.914], [-7.044, 1.438, 16.948], [-1.858, 2.886, 16.953], [-9.324, 7.688, 18.855], [-2.632, 1.392, 19.257], [-6.402, 2.843, 19.248], [-1.169, 4.513, 19.075], [-5.302, 6.23, 18.953], [-7.854, 5.443, 19.029], [-2.656, 6.949, 19.019], [-5.201, 0.321, 19.044], [-9.281, 1.852, 19.038], [-3.769, 3.995, 19.077], [-0.557, 0.501, 21.183], [-4.508, 2.138, 21.141], [-8.386, 3.637, 21.047], [-3.232, 5.456, 21.204], [-7.338, 6.907, 21.195], [-9.925, 6.168, 21.165], [-4.746, 7.626, 21.19], [-7.281, 1.012, 21.148], [-1.754, 3.191, 21.194], [-5.806, 4.733, 21.155]]}}, {"contact_face": "(110)", "contact_strains_percent": [5.1, -4.6], "area_angstrom2": 58.5, "formula": "Al63N63Ru28Ta28", "electron_barrier_eV": 2.75, "hole_barrier_eV": 2.86, "interface_energy_J_per_m2": 2.21, "rough_electron_barrier_at_the_opposite_face_eV": 2.24, "k_mesh": [4, 4, 1], "largest_force_eV_per_angstrom": 0.119, "relaxation_settled": true, "thickest_mixed_layer_angstrom": 0.0, "contact_atoms": 56, "contact_atoms_over_3.6_angstrom_from_the_semiconductors": 40, "structure_from_the_learned_potential": {"lattice_angstrom": [[-1.553, 8.069, 0.0], [-6.212, -5.38, 0.0], [-0.119, -0.379, 38.112]], "species": ["Ru", "Ru", "Ta", "Ru", "Ru", "Ta", "Ta", "Ta", "Ru", "Ru", "Ru", "Ru", "Ta", "Ta", "Ta", "Ta", "N", "N", "N", "N", "N", "N", "N", "Al", "Al", "Al", "Al", "Al", "Al", "Al", "N", "N", "N", "N", "N", "N", "N", "Al", "Al", "Al", "Al", "Al", "Al", "Al", "N", "N", "N", "N", "N", "N", "N", "Al", "Al", "Al", "Al", "Al", "Al", "Al", "N", "N", "N", "N", "N", "N", "N", "Al", "Al", "Al", "Al", "Al", "Al", "Al", "N", "N", "N", "N", "N", "N", "N", "Al", "Al", "Al", "Al", "Al", "Al", "Al", "N", "N", "N", "N", "N", "N", "N", "Al", "Al", "Al", "Al", "Al", "Al", "Al", "N", "N", "N", "N", "N", "N", "N", "Al", "Al", "Al", "Al", "Al", "Al", "Al", "N", "N", "N", "N", "N", "N", "N", "Al", "Al", "Al", "Al", "Al", "Al", "Al", "N", "N", "N", "N", "N", "N", "N", "Al", "Al", "Al", "Al", "Al", "Al", "Al", "Ta", "Ta", "Ta", "Ru", "Ru", "Ta", "Ru", "Ru", "Ta", "Ru", "Ru", "Ru", "Ta", "Ta", "Ru", "Ta", "Ta", "Ta", "Ta", "Ta", "Ru", "Ru", "Ru", "Ru", "Ta", "Ta", "Ta", "Ta", "Ru", "Ru", "Ru", "Ru", "Ta", "Ta", "Ta", "Ta", "Ru", "Ru", "Ru", "Ru"], "cartesian_positions_angstrom": [[-4.534, 5.064, -14.569], [-1.398, 5.58, -14.568], [-5.49, -1.612, -14.522], [-6.716, -3.818, -14.488], [-4.352, 0.811, -14.609], [-6.073, 2.697, -14.522], [-1.862, -0.572, -14.445], [-2.775, 2.984, -14.458], [-3.526, -0.895, -12.52], [-7.514, 2.26, -12.5], [-1.307, 3.478, -12.467], [-4.527, 3.052, -12.423], [-4.717, -3.192, -12.24], [-3.058, 5.335, -12.253], [-5.99, 0.189, -12.253], [-1.694, 0.967, -11.875], [-3.048, 0.014, -10.362], [-1.566, 2.614, -10.322], [-0.107, 0.069, -10.29], [-4.677, 2.698, -10.234], [-4.683, -2.736, -10.214], [-3.097, 5.386, -10.204], [-6.14, 0.022, -10.218], [-1.519, 4.456, -9.742], [-4.602, -0.908, -9.702], [-6.248, 1.855, -9.726], [-4.649, 4.452, -9.649], [-3.192, 1.822, -9.639], [-1.554, -0.922, -9.614], [-6.224, -3.571, -9.578], [-1.542, 4.461, -7.833], [-4.632, -0.896, -7.813], [-6.237, 1.808, -7.818], [-3.111, 1.785, -7.779], [-1.554, -0.897, -7.759], [-4.655, 4.484, -7.769], [-6.218, -3.582, -7.736], [-6.208, 0.002, -7.215], [-3.091, 5.363, -7.175], [-4.679, 2.688, -7.171], [-4.647, -2.681, -7.158], [-1.564, 2.695, -7.151], [-3.105, -0.002, -7.147], [-0.001, -0.004, -7.142], [-4.657, -2.686, -5.278], [-6.21, -0.002, -5.312], [-3.106, -0.001, -5.272], [-4.664, 2.685, -5.286], [-0.001, -0.001, -5.268], [-1.558, 2.691, -5.274], [-3.099, 5.376, -5.288], [-6.212, -3.584, -4.669], [-1.548, 4.485, -4.673], [-4.663, -0.894, -4.672], [-6.212, 1.786, -4.673], [-1.553, -0.901, -4.668], [-3.11, 1.794, -4.668], [-4.656, 4.481, -4.674], [-6.212, -3.586, -2.781], [-1.553, 4.483, -2.781], [-4.659, -0.897, -2.781], [-6.212, 1.793, -2.781], [-1.553, -0.897, -2.781], [-3.106, 1.793, -2.781], [-4.659, 4.483, -2.781], [-4.659, -2.69, -2.193], [-6.212, 0.0, -2.193], [-3.106, 0.0, -2.193], [-4.659, 2.69, -2.193], [0.0, 0.0, -2.193], [-1.553, 2.69, -2.193], [-3.106, 5.38, -2.193], [-4.659, -2.69, -0.294], [-6.212, 0.0, -0.294], [-3.106, 0.0, -0.294], [-4.659, 2.69, -0.294], [0.0, 0.0, -0.294], [-1.553, 2.69, -0.294], [-3.106, 5.38, -0.294], [-6.212, -3.586, 0.294], [-1.553, 4.483, 0.294], [-4.659, -0.897, 0.294], [-6.212, 1.793, 0.294], [-1.553, -0.897, 0.294], [-3.106, 1.793, 0.294], [-4.659, 4.483, 0.294], [-6.212, -3.586, 2.193], [-1.553, 4.483, 2.193], [-4.659, -0.897, 2.193], [-6.212, 1.793, 2.193], [-1.553, -0.897, 2.193], [-3.106, 1.793, 2.193], [-4.659, 4.483, 2.193], [-4.659, -2.69, 2.781], [-6.212, 0.0, 2.781], [-3.106, 0.0, 2.781], [-4.659, 2.69, 2.781], [0.0, 0.0, 2.781], [-1.553, 2.69, 2.781], [-3.106, 5.38, 2.781], [-4.653, -2.683, 4.691], [-6.208, -0.007, 4.686], [-3.108, -0.006, 4.688], [-4.662, 2.692, 4.689], [-0.003, -0.005, 4.691], [-1.556, 2.7, 4.693], [-3.103, 5.377, 4.687], [-6.21, -3.582, 5.243], [-1.549, 4.497, 5.276], [-4.659, -0.892, 5.286], [-6.211, 1.781, 5.255], [-1.561, -0.906, 5.268], [-3.108, 1.787, 5.252], [-4.654, 4.488, 5.264], [-6.214, -3.581, 7.138], [-6.21, 1.771, 7.159], [-3.111, 1.785, 7.155], [-4.649, 4.493, 7.18], [-1.567, -0.918, 7.188], [-1.543, 4.513, 7.21], [-4.653, -0.886, 7.226], [-1.561, 2.697, 7.683], [-6.211, -5.383, 7.676], [-4.669, 2.688, 7.696], [-4.668, -2.699, 7.738], [-3.087, 0.011, 7.779], [-3.108, 5.373, 7.796], [-6.195, 0.011, 7.816], [-6.213, -5.375, 9.548], [-1.604, 2.706, 9.566], [-4.701, 2.698, 9.586], [-4.706, -2.725, 9.65], [-3.043, 0.024, 9.736], [-3.108, 5.343, 9.818], [-6.156, 0.013, 9.842], [-6.331, -3.6, 10.185], [-3.159, 1.882, 10.244], [-4.733, 4.434, 10.295], [-1.451, -0.895, 10.314], [-6.245, 1.893, 10.311], [-4.55, -0.967, 10.345], [-1.505, 4.406, 10.35], [-2.475, 0.525, 12.596], [-6.024, 0.098, 12.573], [-3.185, 5.144, 12.625], [-4.434, 2.565, 12.656], [-1.176, 3.127, 12.703], [-5.014, -3.795, 12.684], [-1.555, 7.365, 12.706], [-3.99, -1.536, 12.823], [-2.842, 2.672, 14.749], [-4.532, 0.423, 14.847], [-1.48, 5.239, 14.813], [-0.66, 1.165, 14.877], [-5.693, -1.994, 14.863], [-2.019, -0.979, 14.84], [-4.63, 4.618, 14.867], [-6.217, 2.352, 14.864], [-5.055, -3.719, 17.053], [-5.984, 0.052, 17.054], [-2.506, 0.696, 17.015], [-3.164, 5.052, 17.015], [-3.825, -1.499, 17.025], [-4.527, 2.536, 17.041], [-1.342, 3.129, 17.02], [-1.587, 7.32, 17.043], [-6.26, 2.356, 19.233], [-5.609, -1.996, 19.214], [-1.983, -0.998, 19.201], [-2.857, 2.702, 19.204], [-4.671, 4.645, 19.201], [-4.454, 0.432, 19.21], [-0.679, 1.186, 19.206], [-1.484, 5.215, 19.214], [-5.991, 0.017, 21.405], [-5.076, -3.69, 21.408], [-3.154, 5.027, 21.411], [-2.49, 0.694, 21.402], [-4.537, 2.564, 21.362], [-3.774, -1.498, 21.377], [-1.603, 7.327, 21.392], [-1.356, 3.096, 21.393]]}, "structure_relaxed_in_r2scan": {"lattice_angstrom": [[-1.553, 8.069, 0.0], [-6.212, -5.38, 0.0], [-0.162, -0.418, 37.996]], "species": ["Ru", "Ru", "Ta", "Ru", "Ru", "Ta", "Ta", "Ta", "Ru", "Ru", "Ru", "Ru", "Ta", "Ta", "Ta", "Ta", "N", "N", "N", "N", "N", "N", "N", "Al", "Al", "Al", "Al", "Al", "Al", "Al", "N", "N", "N", "N", "N", "N", "N", "Al", "Al", "Al", "Al", "Al", "Al", "Al", "N", "N", "N", "N", "N", "N", "N", "Al", "Al", "Al", "Al", "Al", "Al", "Al", "N", "N", "N", "N", "N", "N", "N", "Al", "Al", "Al", "Al", "Al", "Al", "Al", "N", "N", "N", "N", "N", "N", "N", "Al", "Al", "Al", "Al", "Al", "Al", "Al", "N", "N", "N", "N", "N", "N", "N", "Al", "Al", "Al", "Al", "Al", "Al", "Al", "N", "N", "N", "N", "N", "N", "N", "Al", "Al", "Al", "Al", "Al", "Al", "Al", "N", "N", "N", "N", "N", "N", "N", "Al", "Al", "Al", "Al", "Al", "Al", "Al", "N", "N", "N", "N", "N", "N", "N", "Al", "Al", "Al", "Al", "Al", "Al", "Al", "Ta", "Ta", "Ta", "Ru", "Ru", "Ta", "Ru", "Ru", "Ta", "Ru", "Ru", "Ru", "Ta", "Ta", "Ru", "Ta", "Ta", "Ta", "Ta", "Ta", "Ru", "Ru", "Ru", "Ru", "Ta", "Ta", "Ta", "Ta", "Ru", "Ru", "Ru", "Ru", "Ta", "Ta", "Ta", "Ta", "Ru", "Ru", "Ru", "Ru"], "cartesian_positions_angstrom": [[-4.82, 5.017, -14.495], [-1.441, 5.63, -14.466], [-5.407, -1.347, -14.713], [-6.624, -3.731, -14.472], [-4.013, 0.963, -14.483], [-6.11, 2.575, -14.613], [-1.8, -0.637, -14.383], [-2.787, 3.184, -14.326], [-3.542, -0.948, -12.484], [-7.634, 2.41, -12.379], [-1.152, 3.587, -12.454], [-4.619, 2.959, -12.365], [-4.813, -3.195, -12.287], [-3.132, 5.349, -12.187], [-5.983, 0.376, -12.263], [-1.928, 1.141, -12.013], [-3.047, 0.039, -10.354], [-1.569, 2.618, -10.33], [-0.036, 0.011, -10.153], [-4.67, 2.7, -10.156], [-4.712, -2.733, -10.226], [-3.118, 5.384, -10.174], [-6.146, 0.05, -10.224], [-1.513, 4.459, -9.748], [-4.61, -0.901, -9.722], [-6.223, 1.848, -9.646], [-4.688, 4.458, -9.653], [-3.175, 1.825, -9.615], [-1.546, -0.891, -9.633], [-6.237, -3.606, -9.602], [-1.541, 4.464, -7.817], [-4.637, -0.898, -7.804], [-6.22, 1.795, -7.74], [-3.1, 1.785, -7.741], [-1.562, -0.897, -7.743], [-4.663, 4.487, -7.748], [-6.22, -3.581, -7.725], [-6.205, -0.009, -7.202], [-3.095, 5.368, -7.189], [-4.667, 2.692, -7.165], [-4.653, -2.681, -7.167], [-1.555, 2.697, -7.154], [-3.108, -0.009, -7.152], [-0.005, -0.004, -7.154], [-4.658, -2.686, -5.27], [-6.21, -0.008, -5.29], [-3.109, -0.002, -5.262], [-4.659, 2.689, -5.269], [-0.002, -0.001, -5.262], [-1.555, 2.693, -5.264], [-3.097, 5.375, -5.283], [-6.21, -3.586, -4.678], [-1.549, 4.485, -4.678], [-4.663, -0.897, -4.675], [-6.212, 1.787, -4.684], [-1.553, -0.902, -4.679], [-3.108, 1.794, -4.675], [-4.655, 4.484, -4.683], [-6.212, -3.586, -2.781], [-1.553, 4.483, -2.781], [-4.659, -0.897, -2.781], [-6.212, 1.793, -2.781], [-1.553, -0.897, -2.781], [-3.106, 1.793, -2.781], [-4.659, 4.483, -2.781], [-4.659, -2.69, -2.193], [-6.212, 0.0, -2.193], [-3.106, 0.0, -2.193], [-4.659, 2.69, -2.193], [0.0, 0.0, -2.193], [-1.553, 2.69, -2.193], [-3.106, 5.38, -2.193], [-4.659, -2.69, -0.294], [-6.212, 0.0, -0.294], [-3.106, 0.0, -0.294], [-4.659, 2.69, -0.294], [0.0, 0.0, -0.294], [-1.553, 2.69, -0.294], [-3.106, 5.38, -0.294], [-6.212, -3.586, 0.294], [-1.553, 4.483, 0.294], [-4.659, -0.897, 0.294], [-6.212, 1.793, 0.294], [-1.553, -0.897, 0.294], [-3.106, 1.793, 0.294], [-4.659, 4.483, 0.294], [-6.212, -3.586, 2.193], [-1.553, 4.483, 2.193], [-4.659, -0.897, 2.193], [-6.212, 1.793, 2.193], [-1.553, -0.897, 2.193], [-3.106, 1.793, 2.193], [-4.659, 4.483, 2.193], [-4.659, -2.69, 2.781], [-6.212, 0.0, 2.781], [-3.106, 0.0, 2.781], [-4.659, 2.69, 2.781], [0.0, 0.0, 2.781], [-1.553, 2.69, 2.781], [-3.106, 5.38, 2.781], [-4.653, -2.684, 4.681], [-6.207, -0.005, 4.677], [-3.108, -0.005, 4.677], [-4.663, 2.692, 4.678], [-0.004, -0.003, 4.679], [-1.554, 2.699, 4.682], [-3.099, 5.378, 4.675], [-6.21, -3.583, 5.256], [-1.548, 4.496, 5.287], [-4.659, -0.893, 5.293], [-6.214, 1.783, 5.265], [-1.559, -0.905, 5.275], [-3.108, 1.788, 5.256], [-4.651, 4.489, 5.27], [-6.217, -3.581, 7.141], [-6.214, 1.772, 7.156], [-3.111, 1.784, 7.143], [-4.648, 4.493, 7.17], [-1.561, -0.916, 7.176], [-1.543, 4.508, 7.204], [-4.654, -0.891, 7.212], [-1.568, 2.695, 7.718], [-6.213, -5.382, 7.713], [-4.666, 2.686, 7.715], [-4.665, -2.703, 7.758], [-3.085, 0.007, 7.79], [-3.107, 5.376, 7.818], [-6.194, 0.008, 7.834], [-6.222, -5.363, 9.574], [-1.623, 2.704, 9.585], [-4.699, 2.696, 9.577], [-4.695, -2.73, 9.656], [-3.048, 0.017, 9.704], [-3.108, 5.36, 9.788], [-6.156, 0.01, 9.801], [-6.334, -3.58, 10.196], [-3.178, 1.852, 10.27], [-4.71, 4.43, 10.302], [-1.477, -0.885, 10.346], [-6.244, 1.885, 10.307], [-4.552, -0.96, 10.347], [-1.513, 4.426, 10.356], [-2.457, 0.589, 12.8], [-5.998, 0.16, 12.585], [-3.21, 5.173, 12.692], [-4.462, 2.611, 12.656], [-1.026, 3.217, 12.707], [-5.032, -3.785, 12.701], [-1.545, 7.385, 12.719], [-4.032, -1.501, 12.848], [-2.871, 2.91, 14.698], [-4.368, 0.513, 14.846], [-1.319, 5.305, 14.807], [-0.522, 1.239, 14.866], [-5.641, -1.822, 14.973], [-2.001, -1.154, 14.794], [-5.106, 4.557, 14.899], [-6.256, 2.232, 14.963], [-5.161, -3.79, 17.296], [-5.929, 0.174, 17.267], [-2.432, 0.823, 16.824], [-3.218, 4.979, 16.854], [-3.816, -1.469, 17.021], [-4.521, 2.566, 17.018], [-1.213, 3.216, 16.988], [-1.769, 7.284, 17.036], [-6.301, 2.206, 19.306], [-5.578, -1.796, 19.292], [-2.051, -1.131, 19.104], [-2.838, 2.89, 19.106], [-4.774, 4.616, 19.17], [-3.991, 0.58, 19.18], [-0.882, 1.188, 19.175], [-1.676, 5.21, 19.184], [-5.957, 0.188, 21.208], [-5.156, -3.821, 21.204], [-3.243, 4.905, 21.406], [-2.421, 0.877, 21.39], [-4.414, 2.582, 21.338], [-3.616, -1.433, 21.344], [-2.023, 7.23, 21.331], [-1.288, 3.199, 21.369]]}}, {"contact_face": "(100)", "contact_strains_percent": [5.9, 1.9], "area_angstrom2": 66.8, "formula": "Al72N72Ru30Ta30", "electron_barrier_eV": 2.78, "hole_barrier_eV": 2.82, "interface_energy_J_per_m2": 2.06, "rough_electron_barrier_at_the_opposite_face_eV": 2.23, "k_mesh": [4, 4, 1], "largest_force_eV_per_angstrom": 0.119, "relaxation_settled": true, "thickest_mixed_layer_angstrom": 0.0, "contact_atoms": 60, "contact_atoms_over_3.6_angstrom_from_the_semiconductors": 42, "structure_from_the_learned_potential": {"lattice_angstrom": [[6.212, 0.0, 0.0], [0.0, 10.759, 0.0], [-0.024, 3.377, 37.671]], "species": ["Ta", "Ta", "Ta", "Ta", "Ta", "Ta", "Ru", "Ru", "Ru", "Ru", "Ru", "Ru", "Ta", "Ta", "Ta", "Ta", "Ta", "Ta", "N", "N", "N", "N", "N", "N", "N", "N", "Al", "Al", "Al", "Al", "Al", "Al", "Al", "Al", "N", "N", "N", "N", "N", "N", "N", "N", "Al", "Al", "Al", "Al", "Al", "Al", "Al", "Al", "N", "N", "N", "N", "N", "N", "N", "N", "Al", "Al", "Al", "Al", "Al", "Al", "Al", "Al", "N", "N", "N", "N", "N", "N", "N", "N", "Al", "Al", "Al", "Al", "Al", "Al", "Al", "Al", "N", "N", "N", "N", "N", "N", "N", "N", "Al", "Al", "Al", "Al", "Al", "Al", "Al", "Al", "N", "N", "N", "N", "N", "N", "N", "N", "Al", "Al", "Al", "Al", "Al", "Al", "Al", "Al", "N", "N", "N", "N", "N", "N", "N", "N", "Al", "Al", "Al", "Al", "Al", "Al", "Al", "Al", "N", "N", "N", "N", "N", "N", "N", "N", "Al", "Al", "Al", "Al", "Al", "Al", "Al", "Al", "N", "N", "N", "N", "N", "N", "N", "N", "Al", "Al", "Al", "Al", "Al", "Al", "Al", "Al", "Ru", "Ru", "Ru", "Ru", "Ru", "Ru", "Ta", "Ta", "Ta", "Ta", "Ta", "Ta", "Ru", "Ru", "Ru", "Ru", "Ru", "Ru", "Ta", "Ta", "Ta", "Ta", "Ta", "Ta", "Ru", "Ru", "Ru", "Ru", "Ru", "Ru", "Ta", "Ta", "Ta", "Ta", "Ta", "Ta", "Ru", "Ru", "Ru", "Ru", "Ru", "Ru"], "cartesian_positions_angstrom": [[3.106, 5.787, -15.517], [0.001, 5.79, -15.517], [3.113, 9.284, -15.194], [0.007, 9.288, -15.192], [3.108, 2.01, -14.928], [6.214, 2.038, -14.832], [4.667, 4.335, -13.795], [1.555, 4.335, -13.795], [1.559, 7.492, -13.728], [4.662, 7.492, -13.727], [1.559, 10.692, -13.598], [4.669, 10.693, -13.598], [4.494, 2.22, -12.409], [1.712, 2.219, -12.408], [0.005, 5.824, -12.372], [3.11, 5.802, -12.371], [3.11, 9.18, -11.914], [0.005, 9.17, -11.915], [4.669, 2.615, -10.338], [1.543, 2.615, -10.337], [0.0, 5.43, -10.353], [3.106, 5.425, -10.35], [4.657, 8.204, -10.274], [1.553, 8.204, -10.274], [0.002, 10.647, -10.215], [3.108, 10.653, -10.213], [4.662, 4.446, -9.768], [1.55, 4.446, -9.767], [6.212, 1.706, -9.701], [3.106, 1.712, -9.693], [-0.002, 7.235, -9.669], [3.104, 7.233, -9.671], [4.662, 9.917, -9.504], [1.554, 9.917, -9.504], [4.66, 4.475, -7.873], [1.552, 4.475, -7.873], [6.212, 1.778, -7.811], [3.106, 1.781, -7.808], [0.0, 7.178, -7.804], [3.106, 7.177, -7.805], [4.659, 9.873, -7.665], [1.554, 9.873, -7.665], [6.212, 5.367, -7.213], [3.106, 5.366, -7.214], [1.551, 2.688, -7.202], [4.66, 2.688, -7.202], [4.658, 8.063, -7.14], [1.553, 8.063, -7.14], [6.212, 0.017, -7.102], [3.106, 0.017, -7.101], [0.0, 0.011, -5.24], [3.106, 0.011, -5.24], [1.552, 2.694, -5.308], [6.212, 5.372, -5.318], [4.659, 2.694, -5.308], [3.106, 5.371, -5.318], [1.553, 8.057, -5.268], [4.658, 8.057, -5.268], [4.659, 9.861, -4.659], [1.553, 9.861, -4.659], [6.212, 1.805, -4.667], [4.659, 4.481, -4.683], [3.106, 1.805, -4.668], [1.553, 4.481, -4.683], [6.212, 7.161, -4.668], [3.106, 7.16, -4.668], [4.659, 9.863, -2.781], [1.553, 9.863, -2.781], [6.212, 1.793, -2.781], [4.659, 4.483, -2.781], [3.106, 1.793, -2.781], [1.553, 4.483, -2.781], [6.212, 7.173, -2.781], [3.106, 7.173, -2.781], [0.0, 0.0, -2.193], [3.106, 0.0, -2.193], [1.553, 2.69, -2.193], [6.212, 5.38, -2.193], [4.659, 2.69, -2.193], [3.106, 5.38, -2.193], [1.553, 8.069, -2.193], [4.659, 8.069, -2.193], [0.0, 0.0, -0.294], [3.106, 0.0, -0.294], [1.553, 2.69, -0.294], [6.212, 5.38, -0.294], [4.659, 2.69, -0.294], [3.106, 5.38, -0.294], [1.553, 8.069, -0.294], [4.659, 8.069, -0.294], [4.659, 9.863, 0.294], [1.553, 9.863, 0.294], [6.212, 1.793, 0.294], [4.659, 4.483, 0.294], [3.106, 1.793, 0.294], [1.553, 4.483, 0.294], [6.212, 7.173, 0.294], [3.106, 7.173, 0.294], [4.659, 9.863, 2.193], [1.553, 9.863, 2.193], [6.212, 1.793, 2.193], [4.659, 4.483, 2.193], [3.106, 1.793, 2.193], [1.553, 4.483, 2.193], [6.212, 7.173, 2.193], [3.106, 7.173, 2.193], [0.0, 0.0, 2.781], [3.106, 0.0, 2.781], [1.553, 2.69, 2.781], [6.212, 5.38, 2.781], [4.659, 2.69, 2.781], [3.106, 5.38, 2.781], [1.553, 8.069, 2.781], [4.659, 8.069, 2.781], [0.0, 0.008, 4.7], [3.106, 0.006, 4.7], [1.553, 2.68, 4.688], [6.212, 5.378, 4.692], [4.658, 2.68, 4.688], [3.106, 5.377, 4.692], [1.553, 8.075, 4.687], [4.658, 8.075, 4.687], [4.659, 9.87, 5.264], [1.553, 9.87, 5.264], [6.212, 1.802, 5.286], [4.659, 4.465, 5.25], [3.106, 1.801, 5.286], [1.552, 4.465, 5.25], [6.212, 7.178, 5.243], [3.106, 7.177, 5.242], [3.106, 7.181, 7.162], [6.212, 7.18, 7.162], [4.659, 9.863, 7.186], [1.554, 9.863, 7.186], [1.554, 4.458, 7.157], [4.659, 4.458, 7.157], [6.212, 1.813, 7.219], [3.106, 1.814, 7.219], [0.0, 5.366, 7.661], [3.106, 5.366, 7.661], [4.659, 8.071, 7.708], [1.553, 8.071, 7.708], [3.107, 0.017, 7.745], [0.001, 0.016, 7.745], [1.553, 2.692, 7.824], [4.66, 2.692, 7.824], [6.21, 5.376, 9.542], [3.104, 5.375, 9.542], [3.106, 10.758, 9.649], [0.0, 10.758, 9.649], [4.659, 8.06, 9.683], [1.553, 8.06, 9.683], [1.553, 2.7, 9.801], [4.658, 2.7, 9.801], [3.106, 7.102, 10.17], [6.212, 7.102, 10.17], [1.553, 9.868, 10.224], [4.659, 9.868, 10.224], [4.657, 4.592, 10.211], [1.551, 4.592, 10.211], [6.212, 1.738, 10.457], [3.106, 1.738, 10.457], [1.56, 3.134, 12.152], [4.665, 3.134, 12.152], [1.554, 7.613, 12.095], [4.66, 7.613, 12.095], [1.561, 10.901, 12.516], [4.666, 10.901, 12.516], [3.101, 5.409, 13.048], [6.207, 5.409, 13.048], [3.108, 9.102, 13.579], [6.214, 9.102, 13.579], [3.111, 1.812, 13.781], [0.005, 1.811, 13.779], [1.546, 3.979, 14.913], [4.653, 3.979, 14.913], [1.549, 7.2, 14.99], [4.655, 7.2, 14.99], [4.655, 10.47, 15.317], [1.549, 10.47, 15.317], [3.1, 5.49, 16.342], [3.087, 1.875, 16.521], [3.099, 8.871, 16.753], [6.205, 5.49, 16.344], [6.193, 1.875, 16.519], [6.205, 8.871, 16.753], [4.648, 6.934, 18.037], [4.647, 3.886, 17.954], [4.643, 10.818, 18.128], [1.539, 6.934, 18.037], [1.539, 3.886, 17.954], [1.538, 10.818, 18.128], [3.092, 5.393, 19.572], [3.088, 1.942, 19.28], [3.094, 8.978, 19.5], [6.198, 5.389, 19.59], [6.193, 1.936, 19.276], [6.2, 8.98, 19.5], [4.644, 6.932, 21.046], [4.644, 3.674, 21.027], [4.643, 11.16, 20.98], [1.532, 6.933, 21.046], [1.533, 3.673, 21.026], [1.533, 11.16, 20.98]]}, "structure_relaxed_in_r2scan": {"lattice_angstrom": [[6.212, 0.0, 0.0], [0.0, 10.759, 0.0], [-0.053, 3.287, 37.606]], "species": ["Ta", "Ta", "Ta", "Ta", "Ta", "Ta", "Ru", "Ru", "Ru", "Ru", "Ru", "Ru", "Ta", "Ta", "Ta", "Ta", "Ta", "Ta", "N", "N", "N", "N", "N", "N", "N", "N", "Al", "Al", "Al", "Al", "Al", "Al", "Al", "Al", "N", "N", "N", "N", "N", "N", "N", "N", "Al", "Al", "Al", "Al", "Al", "Al", "Al", "Al", "N", "N", "N", "N", "N", "N", "N", "N", "Al", "Al", "Al", "Al", "Al", "Al", "Al", "Al", "N", "N", "N", "N", "N", "N", "N", "N", "Al", "Al", "Al", "Al", "Al", "Al", "Al", "Al", "N", "N", "N", "N", "N", "N", "N", "N", "Al", "Al", "Al", "Al", "Al", "Al", "Al", "Al", "N", "N", "N", "N", "N", "N", "N", "N", "Al", "Al", "Al", "Al", "Al", "Al", "Al", "Al", "N", "N", "N", "N", "N", "N", "N", "N", "Al", "Al", "Al", "Al", "Al", "Al", "Al", "Al", "N", "N", "N", "N", "N", "N", "N", "N", "Al", "Al", "Al", "Al", "Al", "Al", "Al", "Al", "N", "N", "N", "N", "N", "N", "N", "N", "Al", "Al", "Al", "Al", "Al", "Al", "Al", "Al", "Ru", "Ru", "Ru", "Ru", "Ru", "Ru", "Ta", "Ta", "Ta", "Ta", "Ta", "Ta", "Ru", "Ru", "Ru", "Ru", "Ru", "Ru", "Ta", "Ta", "Ta", "Ta", "Ta", "Ta", "Ru", "Ru", "Ru", "Ru", "Ru", "Ru", "Ta", "Ta", "Ta", "Ta", "Ta", "Ta", "Ru", "Ru", "Ru", "Ru", "Ru", "Ru"], "cartesian_positions_angstrom": [[3.045, 5.747, -15.369], [-0.062, 5.747, -15.387], [3.094, 9.174, -15.25], [-0.01, 9.172, -15.25], [3.104, 1.868, -14.857], [6.21, 1.885, -14.823], [4.632, 4.116, -13.683], [1.517, 4.114, -13.683], [1.513, 7.485, -13.682], [4.61, 7.484, -13.683], [1.529, 10.578, -13.599], [4.651, 10.575, -13.599], [4.508, 2.1, -12.306], [1.713, 2.1, -12.306], [-0.028, 5.699, -12.384], [3.077, 5.683, -12.38], [3.09, 9.175, -11.993], [-0.016, 9.153, -11.996], [4.668, 2.611, -10.248], [1.544, 2.61, -10.249], [-0.004, 5.433, -10.328], [3.102, 5.432, -10.326], [4.663, 8.197, -10.239], [1.56, 8.197, -10.239], [-0.002, 10.666, -10.2], [3.104, 10.668, -10.2], [4.656, 4.449, -9.775], [1.547, 4.448, -9.776], [6.212, 1.708, -9.655], [3.106, 1.718, -9.657], [0.005, 7.232, -9.677], [3.111, 7.232, -9.674], [4.659, 9.915, -9.527], [1.55, 9.915, -9.528], [4.661, 4.478, -7.844], [1.55, 4.478, -7.844], [6.212, 1.779, -7.757], [3.106, 1.774, -7.756], [0.002, 7.183, -7.783], [3.108, 7.179, -7.781], [4.659, 9.875, -7.658], [1.551, 9.875, -7.659], [6.212, 5.375, -7.222], [3.105, 5.37, -7.224], [1.554, 2.692, -7.199], [4.658, 2.693, -7.199], [4.659, 8.067, -7.155], [1.555, 8.066, -7.155], [6.211, 0.011, -7.106], [3.105, 0.008, -7.105], [-0.0, 0.011, -5.228], [3.106, 0.009, -5.227], [1.554, 2.7, -5.29], [6.212, 5.376, -5.308], [4.658, 2.7, -5.29], [3.106, 5.373, -5.31], [1.554, 8.059, -5.262], [4.659, 8.059, -5.262], [4.659, 9.86, -4.669], [1.552, 9.86, -4.669], [6.212, 1.808, -4.677], [4.659, 4.486, -4.691], [3.106, 1.806, -4.677], [1.552, 4.486, -4.691], [6.212, 7.163, -4.68], [3.106, 7.16, -4.68], [4.659, 9.863, -2.781], [1.553, 9.863, -2.781], [6.212, 1.793, -2.781], [4.659, 4.483, -2.781], [3.106, 1.793, -2.781], [1.553, 4.483, -2.781], [6.212, 7.173, -2.781], [3.106, 7.173, -2.781], [0.0, 0.0, -2.193], [3.106, 0.0, -2.193], [1.553, 2.69, -2.193], [6.212, 5.38, -2.193], [4.659, 2.69, -2.193], [3.106, 5.38, -2.193], [1.553, 8.069, -2.193], [4.659, 8.069, -2.193], [0.0, 0.0, -0.294], [3.106, 0.0, -0.294], [1.553, 2.69, -0.294], [6.212, 5.38, -0.294], [4.659, 2.69, -0.294], [3.106, 5.38, -0.294], [1.553, 8.069, -0.294], [4.659, 8.069, -0.294], [4.659, 9.863, 0.294], [1.553, 9.863, 0.294], [6.212, 1.793, 0.294], [4.659, 4.483, 0.294], [3.106, 1.793, 0.294], [1.553, 4.483, 0.294], [6.212, 7.173, 0.294], [3.106, 7.173, 0.294], [4.659, 9.863, 2.193], [1.553, 9.863, 2.193], [6.212, 1.793, 2.193], [4.659, 4.483, 2.193], [3.106, 1.793, 2.193], [1.553, 4.483, 2.193], [6.212, 7.173, 2.193], [3.106, 7.173, 2.193], [0.0, 0.0, 2.781], [3.106, 0.0, 2.781], [1.553, 2.69, 2.781], [6.212, 5.38, 2.781], [4.659, 2.69, 2.781], [3.106, 5.38, 2.781], [1.553, 8.069, 2.781], [4.659, 8.069, 2.781], [0.0, 0.011, 4.681], [3.106, 0.011, 4.681], [1.553, 2.684, 4.678], [6.212, 5.377, 4.685], [4.659, 2.685, 4.678], [3.106, 5.377, 4.685], [1.553, 8.072, 4.67], [4.659, 8.072, 4.67], [4.659, 9.868, 5.26], [1.553, 9.867, 5.26], [6.212, 1.806, 5.299], [4.659, 4.465, 5.273], [3.106, 1.806, 5.299], [1.553, 4.464, 5.273], [6.212, 7.177, 5.257], [3.106, 7.177, 5.257], [3.106, 7.18, 7.156], [6.212, 7.18, 7.156], [4.659, 9.86, 7.147], [1.553, 9.86, 7.147], [1.553, 4.456, 7.168], [4.659, 4.456, 7.168], [6.212, 1.814, 7.209], [3.106, 1.815, 7.209], [0.0, 5.37, 7.702], [3.106, 5.37, 7.702], [4.659, 8.079, 7.741], [1.553, 8.079, 7.741], [3.106, 0.007, 7.743], [-0.0, 0.007, 7.743], [1.553, 2.681, 7.873], [4.659, 2.681, 7.873], [6.212, 5.395, 9.566], [3.106, 5.395, 9.565], [3.105, 10.736, 9.6], [-0.0, 10.737, 9.6], [4.659, 8.076, 9.677], [1.553, 8.076, 9.676], [1.554, 2.69, 9.823], [4.659, 2.69, 9.823], [3.106, 7.141, 10.197], [6.212, 7.14, 10.197], [1.552, 9.896, 10.261], [4.658, 9.896, 10.262], [4.659, 4.586, 10.239], [1.553, 4.586, 10.239], [6.213, 1.679, 10.502], [3.107, 1.678, 10.502], [1.558, 3.169, 12.217], [4.663, 3.169, 12.217], [1.554, 7.271, 12.25], [4.66, 7.271, 12.25], [1.559, 10.951, 12.558], [4.661, 10.95, 12.558], [3.107, 5.232, 13.17], [6.213, 5.234, 13.17], [3.109, 9.075, 13.44], [6.215, 9.076, 13.437], [3.112, 1.778, 13.859], [0.006, 1.778, 13.853], [1.555, 3.887, 15.012], [4.66, 3.887, 15.012], [1.556, 7.084, 15.002], [4.662, 7.084, 15.003], [4.663, 10.334, 15.263], [1.559, 10.335, 15.262], [3.104, 5.426, 16.405], [3.107, 1.761, 16.567], [3.108, 8.74, 16.56], [6.21, 5.427, 16.402], [6.212, 1.763, 16.559], [6.214, 8.74, 16.549], [4.663, 7.021, 18.081], [4.644, 3.82, 17.999], [4.656, 10.399, 18.094], [1.555, 7.02, 18.08], [1.539, 3.82, 17.999], [1.556, 10.4, 18.093], [3.08, 5.288, 19.591], [3.061, 1.774, 19.186], [3.128, 8.789, 19.626], [6.186, 5.289, 19.588], [6.166, 1.763, 19.178], [6.235, 8.793, 19.607], [4.617, 6.795, 21.114], [4.621, 3.513, 21.002], [4.615, 10.963, 20.921], [1.504, 6.796, 21.113], [1.501, 3.513, 21.001], [1.502, 10.962, 20.921]]}}], "notes_on_the_results": {"notes": ["the learned potential has this contact's own cell up to 4% from r²SCAN's, so its choice of cells, and the strain energy that the interface energy rests on, are less sure"]}, "run_times": ["structure search with the learned potential PET-MAD, 4 runs (182 to 232 atoms): 863 to 1,277 s each on 16 vCPUs (AMD EPYC, Intel Xeon).", "r²SCAN relaxation in our DFT code, 4 runs (182 to 232 atoms): 550 to 1,065 s each on 16 vCPUs (AMD EPYC, Intel Xeon).", "r²SCAN single point in our DFT code (182 atoms): 1,104 s on 16 vCPUs (AMD EPYC).", "r²SCAN single point in our DFT code, 3 runs (182 to 232 atoms): 219 to 284 s each on 16 vCPUs (AMD EPYC)."]}